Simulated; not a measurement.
{"formula": "MgV2O2F6", "space_group": "C2", "property": "electric field gradients and quadrupole couplings", "method": {"name": "r²SCAN+U (U = 1 eV on V)", "program": "dft", "known_error": "In our tests on 74 crystals, none a known magnet or with a U, 83 quadrupole couplings lay typically 10% from the measured ones, but small ones can be far off, and in four salts with nearly degenerate d orbitals Fe's Mössbauer splittings were mostly 1.6 to 3 times too large."}, "notes": ["The gradients are for atoms at rest. Vzz is the tensor's principal value of largest size. A coupling is the size of eQVzz/h, for the isotope's tabulated quadrupole moment Q (Stone, IAEA, INDC(NDS)-0833, 2021). A site's number counts its element's sites in the structure's order.", "The gradients are those of the magnetic state, whose order, uneven filling of the orbitals or slight distortion can give a site a gradient or an asymmetry that the structure's symmetry forbids. Where it makes a site's atoms differ, the largest is given. An NQR line leaves out the hyperfine field of that order, which would split it.", "The remaining notes are on the crystal's structure and ground state.", "In our tests on five chlorides and bromides, the gap in r²SCAN with a U was up to 1.5 eV too narrow. We have tested no fluoride, whose gap may be several eV too narrow.", "r²SCAN+U can choose the wrong magnetic order, or give one to a crystal that really has none.", "A U can give moments to a compound with one d electron that really has none, as it does the metal SrVO₃, and VO₂, whose ions really pair."], "caution": "The crystal's structure or ground state is in some doubt; see the notes after the results.", "values": {"sites": {"Mg": {"Vzz_1e21_V_per_m2": 2.71, "asymmetry": 0.37, "isotope": "25Mg", "quadrupole_coupling_size_MHz": 13.1, "highest_NQR_line_MHz": 3.82}, "V": {"Vzz_1e21_V_per_m2": 2.33, "asymmetry": 0.75, "Vzz_axis": "at 16° to its shortest bond (to O)", "isotope": "51V", "quadrupole_coupling_size_MHz": 2.93, "highest_NQR_line_MHz": 0.591}, "O": {"Vzz_1e21_V_per_m2": -1.21, "asymmetry": 0.57, "isotope": "17O", "quadrupole_coupling_size_MHz": 0.746, "highest_NQR_line_MHz": 0.212}, "F1": {"Vzz_1e21_V_per_m2": 9.19, "asymmetry": 0.46}, "F2": {"Vzz_1e21_V_per_m2": 8.86, "asymmetry": 0.59}, "F3": {"Vzz_1e21_V_per_m2": 9.83, "asymmetry": 0.28}}}, "structure": {"cell": {"a": 13.388, "b": 4.59, "c": 4.718, "beta": 106.05}, "sites": [["Mg", "2a", 0, 0, 0], ["V", "4c", 0.196, 0.4892, 0.2331], ["O", "4c", 0.2049, 0.2578, 0.5045], ["F", "4c", 0.0852, 0.7399, 0.273], ["F", "4c", 0.0919, 0.2909, 0.9334], ["F", "4c", 0.2015, 0.7887, 0.9177]], "relaxed_in": "r²SCAN+U (U = 1 eV on V)", "starting_structure": "a calculated one from the Materials Project"}, "ground_state": {"method": "r²SCAN+U", "program": "dft", "energy_above_hull_meV_per_atom": 90, "magnetic_order": "ferromagnetic", "kind_of_order_is_decided_in_this_method": false}, "notes_on_the_results": {"notes": ["By Löwdin's projections, V's d orbitals hold 3.08 electrons, and dxy + dx²−y² − (dxz + dyz)/2 − dz² is +0.31, with z along the axis of Vzz. These counts move charge from anions to cations, so they compare only between sites with like neighbours, and to about 0.03 electron. A positive imbalance makes Vzz more positive, but uneven p orbitals, which aren't counted, often outweigh it.", "The remaining notes are on the crystal's structure and ground state.", "Another structure of this formula, one from the Materials Project in space group P1, lies 28 meV per atom below the crystal.", "The magnetic order is undecided, since the lowest states are too close to rank with confidence.", "The electrons with a U may settle in several states, and this is the lowest that a search found in this cell."]}, "run_times": {"this_property": ["r²SCAN+U single point with electric field gradients (11 atoms, 288 k-points, spin-polarised): 15 s on 16 vCPUs (AMD EPYC).", "r²SCAN+U single point (11 atoms, 288 k-points, spin-polarised): 17 s on 16 vCPUs (AMD EPYC).", "Together these used 8.5 vCPU-minutes."]}}